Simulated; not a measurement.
{"formula": "Ba3PbBi6Se13", "space_group": "P2_1/m", "property": "orbital make-up of the electronic states", "method": {"name": "r²SCAN+rVV10, with Löwdin's projections of the states", "program": "our DFT code", "known_error": "In our tests on 61 crystals, our DFT code and VASP agreed within 0.05 eV on a centre and 1 point on a share nine times in ten, but another choice of orbitals often changes a share by 10 to 60% of itself, and typically moves a centre by 0.1 eV, or by 0.3 for an early metal's d and 0.7 for a metal's p."}, "notes": ["Our DFT code projects the states on free atoms' orbitals, made orthogonal by Löwdin's method, and our own script averages over energy, so counts and shares are approximate.", "A shell's centre is the mean energy of the middle 80% of its filled states, over all its element's atoms, and its marks are the means around their 10% and 90% points. Its count includes its share of the bonds, so a formally empty shell has one too.", "Energies are from the valence-band top, and states are counted down to −17 eV. A shell may have gaps between its marks, so its centre is a mean and needn't be a level. Weight in a distant band can pull a mark far out, and the centre too.", "The shares of the highest filled and the lowest empty state are means over any states that are degenerate with them. Those within 0.3 eV can differ, since a flatter band nearby can outweigh that state.", "The rest of the states lies in shells that aren't named, such as most elements' outer s, or in no orbital, as between the atoms. Most metals' empty p shells aren't projected on, so their neighbours' counts and shares take in part of that weight.", "The empty d shell of Ba is projected on for the shares, and not for the counts.", "The d shell of Ba is wide enough to take in part of the neighbours' states, so its weight in the filled states can be too high.", "These states are calculated without spin–orbit coupling, which would split Ba 5p, Bi 6p, Pb 6p and Se 4p, and could mix or swap the make-up of the band edges.", "The remaining notes are on the crystal's structure and ground state.", "The ground state's band edges weren't searched for again with spin–orbit coupling, so its gap with that may be too wide. The ground state's two gaps alone don't show whether spin–orbit coupling has inverted the bands.", "Without spin–orbit coupling, the gap in r²SCAN+rVV10 of a compound of Pb, Bi or Po can be far wider than the real one, as it is in PbTe and Bi₂Te₃.", "With spin–orbit coupling a gap in r²SCAN+rVV10 is usually too narrow, unless the bands are inverted, so it needn't be nearer the real one than the gap without."], "structure": {"cell": {"a": 17.346, "b": 4.274, "c": 18.671, "beta": 90.71}, "sites": [["Ba", "2e", 0.0177, 0.25, 0.3443], ["Ba", "2e", 0.2332, 0.25, 0.1772], ["Ba", "2e", 0.7524, 0.25, 0.2659], ["Pb", "2e", 0.4869, 0.25, 0.2478], ["Bi", "2e", 0.1732, 0.25, 0.5247], ["Bi", "2e", 0.3971, 0.25, 0.979], ["Bi", "2e", 0.4189, 0.25, 0.577], ["Bi", "2e", 0.6717, 0.25, 0.6178], ["Bi", "2e", 0.8109, 0.25, 0.0436], ["Bi", "2e", 0.9905, 0.25, 0.8834], ["Se", "2e", 0.1052, 0.25, 0.0347], ["Se", "2e", 0.1255, 0.25, 0.6645], ["Se", "2e", 0.2235, 0.25, 0.3634], ["Se", "2e", 0.2663, 0.25, 0.8764], ["Se", "2e", 0.3918, 0.25, 0.7211], ["Se", "2e", 0.4604, 0.25, 0.4113], ["Se", "2e", 0.5194, 0.25, 0.0902], ["Se", "2e", 0.6376, 0.25, 0.7598], ["Se", "2e", 0.6893, 0.25, 0.9422], ["Se", "2e", 0.6957, 0.25, 0.4449], ["Se", "2e", 0.8959, 0.25, 0.7669], ["Se", "2e", 0.9211, 0.25, 0.1726], ["Se", "2e", 0.9259, 0.25, 0.5135]], "relaxed_in": "r²SCAN+rVV10", "starting_structure": "a calculated one from the Materials Project"}, "values": {"filled_shells": {"Ba 5p": {"electrons_per_atom": 6.0, "centre_eV": -12.63, "lower_mark_eV": -13.3, "upper_mark_eV": -11.9}, "Pb 6s": {"electrons_per_atom": 2.0, "centre_eV": -6.92, "lower_mark_eV": -9.3, "upper_mark_eV": -0.8}, "Pb 6p": {"electrons_per_atom": 1.6, "centre_eV": null, "lower_mark_eV": null, "upper_mark_eV": -1.7}, "Bi 6s": {"electrons_per_atom": 2.0, "centre_eV": -10.34, "lower_mark_eV": -13.5, "upper_mark_eV": -4.0}, "Bi 6p": {"electrons_per_atom": 2.3, "centre_eV": null, "lower_mark_eV": null, "upper_mark_eV": -1.9}, "Se 4p": {"electrons_per_atom": 4.8, "centre_eV": -2.07, "lower_mark_eV": -4.5, "upper_mark_eV": -0.7}}, "shares_within_0.3_eV_of_the_valence_band_top_percent": {"Se 4p": 80, "Bi 6s": 8, "Bi 6p": 5, "Pb 6s": 3, "Ba 5d": 2, "the rest": 3}, "shares_within_0.3_eV_of_the_conduction_band_bottom_percent": {"Bi 6p": 60, "Se 4p": 20, "Ba 5d": 4, "Bi 6s": 1, "Pb 6p": 1, "the rest": 14}, "shares_of_the_highest_filled_state_percent": {"Se 4p": 76, "Bi 6s": 10, "Bi 6p": 8, "Ba 5d": 2, "the rest": 4}, "shares_of_the_lowest_empty_state_percent": {"Bi 6p": 63, "Se 4p": 15, "Ba 5d": 4, "Bi 6s": 1, "Pb 6s": 1, "the rest": 15}}, "ground_state": {"method": "r²SCAN+rVV10", "program": "our DFT code", "energy_above_hull_meV_per_atom": 0, "magnetic_order": "none"}, "notes_on_the_results": {"notes": ["Part of Pb 6p lies far down, among the s bands, which pull its lower mark down to −12.6 eV, and can pull its centre too, which comes out at −3.83 eV, so neither is given as a value.", "Part of Bi 6p lies far down, among the s bands, which pull its lower mark down to −10.7 eV, and can pull its centre too, which comes out at −3.85 eV, so neither is given as a value.", "The highest energy at which Ba 5p holds most of the states is −12.42 eV, with no empty range between that and the next filled states."]}, "run_times": {"this_property": ["Our DFT code, r²SCAN+rVV10 single point with density of states, 2 runs (46 atoms, 63 k-points, 156-point k-mesh for the density of states): 12 to 16 min each on 16 vCPUs (Intel Xeon).", "Of these, the runs added for the analysis of the shells (methods run: r²SCAN+rVV10) used 4.2 vCPU-hours.", "Of these, the runs added for the analysis of the band edges (methods run: r²SCAN+rVV10) used 3.3 vCPU-hours.", "A calculation may also rest on runs that weren't added for it."]}}